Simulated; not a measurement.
{"formula": "Tl3TcF7", "space_group": "Cm", "property": "magnetic ground state among collinear orders", "method": {"name": "r²SCAN+rVV10", "program": "dft", "known_error": "On insulators without a U in our tests, it told rightly whether a magnet has a net moment or is an antiferromagnet in 124 of 135, missed measured ordered moments by 0.4 μB on average, and gave an order to 9 of 22 that really have none. Its competing phases and elements may have used any of our builds. Put on one zero, their energies agreed within 0.13 meV per atom in nine of ten, but about one magnetic run in fifty ended in another state."}, "notes": ["The moments are spins alone, and a site's is that within a sphere whose radius is about 0.4 of its atom's shortest bond. That holds only a third to three quarters of a 4d or 5d ion's spin.", "A label such as F2 counts that element's sites, in the structure's order.", "The values with spin–orbit coupling rest on a further run, with no atom moved and the spins started along c. All the others leave it out.", "Without a U, the gap in r²SCAN+rVV10 of a compound with moments on an open d shell can be several times too narrow."], "caution": "Some of these results are doubtful; see the notes after them.", "structure": {"cell": {"a": 8.418, "b": 8.11, "c": 6.884, "beta": 118.25}, "sites": [["Tl", "2a", 0, 0, 0], ["Tl", "4b", 0.0006, 0.2523, 0.5341], ["Tc", "2a", 0.5046, 0, 0.0552], ["F", "2a", 0.0357, 0, 0.36], ["F", "2a", 0.3638, 0, 0.214], ["F", "2a", 0.65, 0, 0.9067], ["F", "4b", 0.1523, 0.3271, 0.2563], ["F", "4b", 0.3507, 0.1706, 0.8594]], "relaxed_in": "r²SCAN+rVV10", "starting_structure": "a calculated one from the Alexandria database"}, "values": {"magnetic_order": "antiferromagnetic", "kind_of_order_is_decided_in_this_method": true, "net_moment_μB_per_formula_unit": 0.0, "site_moments_μB": {"Tc": [1.71, -1.71], "F2": [0.06, -0.06], "F3": [0.08, -0.08], "F4": [0.06, -0.06], "F5": [0.07, -0.07]}, "with_spin_orbit": {"sizes_of_spin_moments_μB": {"Tc": 1.7}}, "without_it_on_the_same_k_points": {"sizes_of_spin_moments_μB": {"Tc": 1.71}}, "list_of_orders": [{"order": "the ground state's order (spins opposed in all of the Tc–Tc pairs at 5.84 Å and all at 6.88 Å)", "energy_meV_per_magnetic_atom": -0.9}, {"order": "spins opposed in all of the Tc–Tc pairs at 5.84 Å and none at 6.88 Å", "energy_meV_per_magnetic_atom": -0.9}, {"order": "spins opposed in half of the Tc–Tc pairs at 5.84 Å and all at 6.88 Å", "energy_meV_per_magnetic_atom": -0.8}, {"order": "spins opposed in half of the Tc–Tc pairs at 5.84 Å and none at 6.88 Å", "energy_meV_per_magnetic_atom": -0.6}, {"order": "parallel spins", "energy_meV_per_magnetic_atom": 0}]}, "ground_state": {"method": "r²SCAN+rVV10", "program": "dft", "energy_above_hull_meV_per_atom": 35}, "notes_on_the_results": {"notes": ["By their coarse meshes of k-points, the list's energies can be several meV off.", "The lowest orders that were compared lie within 1 meV per magnetic atom of each other, so in this method the crystal would order only below about 10 K, if at all, unless other pairs of spins couple more strongly.", "Spins are opposed in all of the Tc–Tc pairs at 5.84 Å and in all at 6.88 Å.", "This is the lowest state found from 11 collinear starts. The list's distances and energies, per Tc, are from rougher runs with fewer k-points, on the structure relaxed from parallel spins. With the full k-points, and relaxed only where that promised a gain, this state lies 0.9 meV per Tc below parallel spins. Relaxing this order promised next to no gain, so its structure is the one to which the parallel start relaxed. The list leaves out further states, from −0.5 up."]}}